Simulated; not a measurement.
{"formula": "KEuPd4", "space_group": "F-43m", "property": "optical response and colour of a metal", "method": {"name": "r²SCAN", "program": "dft", "known_error": "In our tests on 21 metals, its reflectance near 633 nm missed the measured one by 4 percentage points in the median, but by 19 to 28 in copper, TiN and AuAl₂, and in an earlier test by 38 in VN."}, "notes": ["The spectrum is that of independent particles, without local fields or spin–orbit coupling. The free electrons' damping isn't calculated, but taken as 0.1 eV. The transitions between bands are smeared by 0.1 eV, and their lifetimes, which would smooth peaks and dips, are left out.", "A reflectance is a flat surface's at normal incidence, and the colour is that of its mirror reflection in daylight. They and ε are means over polarisations. The film is free-standing and has that mean ε, and the sunlight is AM1.5G. The sphere is far smaller than the wavelength, and a value for a range is a mean over photon energy. The dip is the lowest clear local minimum from 390 to 750 nm, and its place is only rough.", "These are the figures of the magnetic order that is given, and can change much with that order. The plasma energy and colour can be far off if the moments are false. r²SCAN misplaces the f levels of Eu, so the transitions from or to them are unreliable.", "The lowest plasmon is taken as the first energy at which ε₁ rises through zero with an ε₂ under 2, or under 5 if that zero is sharp. The strongest peak of energy loss can lie far higher. Over 8 eV ε₁ often grazes zero, so the plasmon can be many eV wide, and another zero could have counted. Its energy hasn't been tested against measurement.", "The remaining notes are on the crystal's structure and ground state.", "r²SCAN puts Eu's filled 4f levels too high, which narrows the gap of a compound of divalent Eu or closes it, and its volume can be 5% too small.", "r²SCAN can choose the wrong magnetic order in a metal."], "caution": "The crystal's structure or ground state is in some doubt; see the notes after the results.", "values": {"unscreened_plasma_energy_of_free_electrons_eV": 3.06, "lowest_plasmon_eV": 8.56, "interband_onset_eV": null, "reflectance_percent": {"450 nm": 51, "550 nm": 52, "633 nm": 52, "650 nm": 55}, "permittivity_at_633_nm": {"ε1": -2.0, "ε2": 16}, "dip_in_reflectance": {"wavelength_nm": 580, "reflectance_percent": 49}, "interband_ε2": {"0.5 eV": 39, "0.75 eV": 20, "1 eV": 21, "1.25 eV": 22, "1.5 eV": 26, "2 eV": 15, "3 eV": 9.5, "5 eV": 5.3}, "plasmonic_quality_−ε1/ε2_at_633_nm": 0.13, "colour_CIELAB": {"L*": 77, "a*": -2, "b*": 0, "C*": 2}, "sunlight_absorbed_by_an_opaque_piece_percent": 46, "daylight_through_a_10_nm_film_percent": 27, "absorption_of_a_small_sphere_in_water_um2_per_um3": {"400 to 700 nm": 20, "700 to 1350 nm": 5.1}, "mean_interband_ε2_from_800_to_2500_nm": 23}, "structure": {"cell": {"a": 7.779}, "sites": [["K", "4a", 0, 0, 0], ["Eu", "4c", 0.25, 0.25, 0.25], ["Pd", "16e", 0.6248, 0.6248, 0.6248]], "relaxed_in": "r²SCAN", "starting_structure": "a calculated one from the Open Quantum Materials Database"}, "ground_state": {"method": "r²SCAN", "program": "dft", "energy_above_hull_meV_per_atom": 0, "magnetic_order": "ferromagnetic", "kind_of_order_is_decided_in_this_method": false}, "notes_on_the_results": {"notes": ["The mean ε₁ first rises through zero at 0.77 eV, but with an ε₂ of 22 that is too damped to count as a plasmon. The lowest zero that is sharp, or has little loss, is the plasmon at 8.56 eV.", "Up to 8 eV, the mean ε₂ of the transitions between bands has a local peak of 29 at 1.6 eV. It is already over 1 at 0.3 eV, the lowest energy that is looked at, so no onset is given. A clear window, in which it stays under 1 just above the plasmon, is looked for only where the plasmon lies under 5 eV.", "The absorption of a small sphere of it in water has no strong, clear peak between 0.5 and 5 eV, but rises to 84 μm² per μm³ by 5 eV. The sphere's plasmon needs ε₁ near −3.5 and a small ε₂.", "The remaining notes are on the crystal's structure and ground state.", "The magnetic order is undecided, since the lowest states are too close to rank with confidence."]}, "run_times": {"this_property": ["r²SCAN single point with independent-particle optics (6 atoms, 1,024 k-points, 67 empty bands, k·p interpolation between the k-points, spin-polarised): 36 min on 4 vCPUs (Intel Xeon)."]}}